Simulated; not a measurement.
{"material": "ZrO2 with Ce on 6.25% of the cation sites, as a (111) film at +3% biaxial strain", "wanted": "its permittivity, stiffness and piezoelectric constants", "series": ["Fluorite oxides with 2 Ce on cation sites, in a cell of 32 formula units, as a (111) film at +3% strain: the host changes", "ZrO2 with 2 X on cation sites, in a cell of 32 formula units, as a (111) film at +3% strain: the element X changes", "ZrO2 with 2 Ce on cation sites, in a cell of 32 formula units, as a (111) film: the strain changes"], "method": "Plane-wave PAW DFT in our DFT code, at 0 K, in a neutral periodic cell of 32 formula units, Zr30Ce2O64, with a smooth cutoff centred at 570 eV (510 in HSE06). Structures were searched with the learned potential PET-MAD, and relaxed on the forces of r²SCAN+rVV10. The cations are in one fixed quasi-random arrangement. The search for the tetragonal phase leans against forms in which Hf and Zr lose their eighth bond, so such a form can lie lower. The film is a bulk cell with no surfaces, whose plane is held at this strain from the same composition's stress-free polar phase (positive is tensile). It can stretch and shear out of that plane. The other phases are clamped to that plane, each in the lowest of the orientations that fit it best. One that wasn't found may last in an orientation that fits less well. Values in r²SCAN, PBEsol and LDA are each relaxed again in that functional, on its own lattice. Gaps are between the last filled and the first empty level on four k-points that include Γ, after a search for lower electronic states, and HSE06's are on the r²SCAN+rVV10 structures. Optical permittivities and Born charges are by perturbation theory, on k-points that our DFT code refines. The ions' harmonic response, the stiffness and the Berry phases are by finite differences on the k-point (¼, ¼, ¼).", "definitions": "Permittivities are relative and at fixed strain, stiffnesses are at fixed field, and piezoelectric constants are the proper ones. All are those of one domain, with no part from moving walls, hopping defects or a change of phase. Axes 1, 2 and 3 are x, y and z, which lie along or near each cell's a, b and c. In the polar phase a is the long axis, and c points along the polarisation as counted from the fluorite structure. The tetragonal phase has a cell like the fluorite's, and its fourfold axis is that of its largest shift, which is usually a. d33f is along the normal of the film, with the plane across it clamped. A mean is a third of the trace. Stiffnesses are the slopes of the stress in the strained state, and C13 is that of σ3. The effective polar frequency is that at which one vibration with all the Born charges' strength would give the ions' part of the permittivity. The shifts are means along axis 3, for a field or a strain along it, and linearity is tested only there. Coordinations are Hoppe's effective ones.", "known_errors": ["Mean errors of r²SCAN+rVV10 against measurements at room temperature, with marks that were set beforehand: monoclinic and polar fluorites' static permittivity, 17% on 4 values (mark 25%); bulk yttria-stabilised zirconia's static permittivity, 21% on 4 values (mark 20%) and 44% on 1 change with doping, which misses; doped tetragonal and cubic films' static permittivity, 41% on 6 values (mark 25%), which misses; yttria-stabilised zirconia's optical permittivity, 9% on 1 value (mark 10%).", "For HfO2 and its alloys alone, the sizes were off by these amounts: static permittivity −31 to +145% (8 values).", "For ZrO2 and its alloys alone, the sizes were off by these amounts: static permittivity −11 to +27% (6 values); optical permittivity +9% (1 value).", "Laboratories differ by up to about half on these permittivities. Stiffnesses, piezoelectric constants, strained films and uncompensated vacancies weren't checked against measurements.", "Against denser k-meshes, in one or two doped cells, the semilocal permittivities, stiffnesses and e33 moved by 0.2% at most, and the shears' e by under 2%, but the one k-point splits tetragonal HfO2's two equal principal values by up to 6%.", "In 16 polar cells VASP, along our DFT code's patterns of shifts, differed on average by 2.9% in the ions' part of ε33, 3.7% in e33 and 0.6% in C33.", "In 3 doped hafnias, the standard deviation between two or three quasi-random arrangements was 0 to 2% in the monoclinic phase's mean static permittivity, 1 to 5% in the polar one's, 18 to 39% in the tetragonal one's and 7 to 43% in e33.", "In 5 doped zirconias, the standard deviation between two or three quasi-random arrangements was 0 to 1% in the monoclinic phase's mean static permittivity, 1 to 10% in the polar one's, 2 to 7% in the tetragonal one's and 3 to 32% in e33."], "doubts": ["Some of these results are doubtful; see the notes after them."], "phases": {"polar orthorhombic (Pca2₁)": {"mean_static_permittivity": {"r²SCAN+rVV10": 33.6, "r²SCAN": 37.4, "PBEsol": 35.7, "LDA": 32.6}, "static_permittivity_normal_to_the_film": {"r²SCAN+rVV10": 34.3, "r²SCAN": 40.1, "PBEsol": 36.5, "LDA": 33.3}, "static_permittivity_11_22_33": {"r²SCAN+rVV10": [23.3, 34.7, 42.8], "r²SCAN": [23.1, 38.1, 51.0], "PBEsol": [24.9, 37.4, 44.7], "LDA": [24.0, 33.7, 40.2]}, "mean_optical_permittivity": {"r²SCAN+rVV10": 5.15, "r²SCAN": 5.12, "PBEsol": 5.64, "LDA": 5.64}, "e33_C_per_m2": {"r²SCAN+rVV10": -2.26, "r²SCAN": -2.81, "PBEsol": -2.21, "LDA": -2.03}, "e31_C_per_m2": {"r²SCAN+rVV10": -3.65, "r²SCAN": -4.94, "PBEsol": -3.43, "LDA": -2.21}, "e32_C_per_m2": {"r²SCAN+rVV10": -3.01, "r²SCAN": -3.88, "PBEsol": -2.93, "LDA": -2.39}, "e15_C_per_m2": {"r²SCAN+rVV10": -0.36, "r²SCAN": -0.36, "PBEsol": -0.35, "LDA": -0.19}, "e24_C_per_m2": {"r²SCAN+rVV10": 0.93, "r²SCAN": 1.05, "PBEsol": 1.02, "LDA": 1.03}, "d33f_pm_per_V": {"r²SCAN+rVV10": 1.75, "r²SCAN": 4.46, "PBEsol": 2.75, "LDA": 2.93}, "C11_C22_C33_GPa": {"r²SCAN+rVV10": [228, 343, 350], "r²SCAN": [170, 324, 339], "PBEsol": [226, 332, 339], "LDA": [292, 363, 361]}, "C23_C13_C12_GPa": {"r²SCAN+rVV10": [100, 53, 69], "r²SCAN": [87, 27, 36], "PBEsol": [98, 57, 71], "LDA": [114, 87, 106]}, "C44_C55_C66_GPa": {"r²SCAN+rVV10": [69, 32, 75], "r²SCAN": [64, 1, 57], "PBEsol": [64, 27, 69], "LDA": [70, 44, 83]}, "gap_eV": {"r²SCAN+rVV10": 2.3, "r²SCAN": 2.29, "PBEsol": 2.04, "LDA": 2.07, "HSE06": 3.89}, "lattice_constants_A": {"r²SCAN+rVV10": [5.357, 5.156, 5.159], "r²SCAN": [5.374, 5.169, 5.17], "PBEsol": [5.339, 5.145, 5.145], "LDA": [5.289, 5.11, 5.107]}, "what_explains_them_in_r²SCAN+rVV10": {"angles_deg": [92.1, 92.1, 91.9], "volume_per_cation_site_A3": 35.55, "density_g_per_cm3": 5.898, "by_element": {"Ce": {"coordination": 6.6, "bond_A": 2.278, "bader_charge_e": 2.42, "mean_born_charge_e": 5.48, "shift_against_O_pm_per_MV_per_cm": 2.07, "shift_against_O_pm_per_percent_of_strain": -2.11}, "Zr": {"coordination": 6.4, "bond_A": 2.153, "bader_charge_e": 2.69, "mean_born_charge_e": 5.4, "shift_against_O_pm_per_MV_per_cm": 1.69, "shift_against_O_pm_per_percent_of_strain": -1.51}, "O": {"coordination": 3.2, "bond_A": 2.161, "bader_charge_e": -1.34, "mean_born_charge_e": -2.7}}, "mean_stress_in_the_plane_GPa": 8.0, "anions'_mean_polar_shift_A": 0.228, "effective_polar_frequency_per_cm": 252, "ions'_part_of_the_permittivity_33": {"linear": 37.6, "between fields of ±1 MV/cm": 38.5}, "with_the_ions_clamped": {"e33_C_per_m2": 0.6, "C33_GPa": 401}, "ions'_part_of_e33_C_per_m2": {"linear": -2.87, "between strains of ±0.5%": -2.87}}, "second_code": {"method": "VASP 6.6.1, in r²SCAN+rVV10 at 600 eV on a shifted 2×2×2 k-mesh, from its own forces, stresses and Berry phases at our DFT code's structure, with the ions free only along our DFT code's patterns of shifts", "ions'_part_of_the_permittivity_33": {"our DFT code": 37.59, "VASP": 37.42}, "e33_C_per_m2": {"our DFT code": -2.26, "VASP": -2.26}, "C33_GPa": {"our DFT code": 350, "VASP": 350}}}, "tetragonal (P4₂/nmc)": {"orientation": "It has its fourfold axis at about 55° to the film's normal.", "mean_static_permittivity": {"r²SCAN+rVV10": 31.4, "r²SCAN": 33.4, "PBEsol": 32.5, "LDA": 30.2}, "static_permittivity_normal_to_the_film": {"r²SCAN+rVV10": 26.7, "r²SCAN": 27.9, "PBEsol": 28.1, "LDA": 26.1}, "static_permittivity's_principal_values": {"r²SCAN+rVV10": [20.9, 31.3, 42.0], "r²SCAN": [21.1, 32.4, 46.8], "PBEsol": [22.5, 32.9, 42.1], "LDA": [22.2, 30.4, 38.1]}, "mean_optical_permittivity": {"r²SCAN+rVV10": 5.16, "r²SCAN": 5.14, "PBEsol": 5.66, "LDA": 5.65}, "gap_eV": {"r²SCAN+rVV10": 2.45, "r²SCAN": 2.41, "PBEsol": 2.17, "LDA": 2.21, "HSE06": 3.96}, "lattice_constants_A": {"r²SCAN+rVV10": [5.18, 5.141, 5.286], "r²SCAN": [5.189, 5.154, 5.305], "PBEsol": [5.167, 5.127, 5.268], "LDA": [5.135, 5.088, 5.215]}, "share_of_Hf_and_Zr_with_eight_bonds_of_those_that_vacancies_allow": {"r²SCAN+rVV10": 0.13, "r²SCAN": 0.07, "PBEsol": 0.13, "LDA": 0.13}, "what_explains_them_in_r²SCAN+rVV10": {"angles_deg": [90.8, 92.7, 94.2], "volume_per_cation_site_A3": 35.05, "density_g_per_cm3": 5.983, "by_element": {"Ce": {"coordination": 7.2, "bond_A": 2.301, "bader_charge_e": 2.42, "mean_born_charge_e": 5.45, "shift_against_O_pm_per_MV_per_cm": 0.67}, "Zr": {"coordination": 6.3, "bond_A": 2.146, "bader_charge_e": 2.69, "mean_born_charge_e": 5.39, "shift_against_O_pm_per_MV_per_cm": 0.63}, "O": {"coordination": 3.2, "bond_A": 2.155, "bader_charge_e": -1.34, "mean_born_charge_e": -2.7}}, "mean_stress_in_the_plane_GPa": 5.1, "anions'_mean_tetragonal_shift_along_a_b_c_A": [0.0, 0.02, 0.32], "effective_polar_frequency_per_cm": 263, "ions'_part_of_the_permittivity_33": {"linear": 16.3, "between fields of ±1 MV/cm": 16.3}}}, "monoclinic (P2₁/c)": {"orientation": "It has its long axis (when stress-free) at about 55° to the film's normal, its twofold axis at about 55° to the film's normal and the normal within its obtuse angle.", "mean_static_permittivity": {"r²SCAN+rVV10": 22.6, "r²SCAN": 23.0, "PBEsol": 23.5, "LDA": 22.1}, "static_permittivity_normal_to_the_film": {"r²SCAN+rVV10": 22.8, "r²SCAN": 23.2, "PBEsol": 23.6, "LDA": 22.2}, "static_permittivity's_principal_values": {"r²SCAN+rVV10": [19.0, 23.5, 25.2], "r²SCAN": [19.0, 24.0, 26.0], "PBEsol": [19.4, 24.6, 26.5], "LDA": [18.5, 23.0, 24.7]}, "mean_optical_permittivity": {"r²SCAN+rVV10": 5.14, "r²SCAN": 5.11, "PBEsol": 5.61, "LDA": 5.6}, "gap_eV": {"r²SCAN+rVV10": 2.57, "r²SCAN": 2.54, "PBEsol": 2.28, "LDA": 2.32, "HSE06": 4.18}, "lattice_constants_A": {"r²SCAN+rVV10": [5.181, 5.385, 5.027], "r²SCAN": [5.203, 5.393, 5.04], "PBEsol": [5.168, 5.376, 5.012], "LDA": [5.119, 5.343, 4.975]}, "what_explains_them_in_r²SCAN+rVV10": {"angles_deg": [90.9, 95.8, 91.3], "volume_per_cation_site_A3": 34.87, "density_g_per_cm3": 6.013, "by_element": {"Ce": {"coordination": 6.6, "bond_A": 2.259, "bader_charge_e": 2.41, "mean_born_charge_e": 5.6, "shift_against_O_pm_per_MV_per_cm": 0.71}, "Zr": {"coordination": 6.7, "bond_A": 2.148, "bader_charge_e": 2.68, "mean_born_charge_e": 5.34, "shift_against_O_pm_per_MV_per_cm": 0.68}, "O": {"coordination": 3.4, "bond_A": 2.151, "bader_charge_e": -1.33, "mean_born_charge_e": -2.68}}, "mean_stress_in_the_plane_GPa": 1.2, "effective_polar_frequency_per_cm": 326, "ions'_part_of_the_permittivity_33": {"linear": 19.0, "between fields of ±1 MV/cm": 19.0}}}}, "changes": {"from": "ZrO2 with Ce on 6.25% of the cation sites, as a (111) film at 0% biaxial strain", "the polar phase's static permittivity normal to the film": {"r²SCAN+rVV10": 7.8, "r²SCAN": 12.6, "PBEsol": 8.5, "LDA": 7.2, "methods_agree_on_the_sign": "yes"}, "the polar phase's e33, in C/m²": {"r²SCAN+rVV10": -0.54, "r²SCAN": -1.29, "PBEsol": -0.6, "LDA": -0.19, "methods_agree_on_the_sign": "yes"}, "the polar phase's d33 with its plane clamped, in pm/V": {"r²SCAN+rVV10": 4.65, "r²SCAN": 7.6, "PBEsol": 5.43, "LDA": 5.21, "methods_agree_on_the_sign": "yes"}, "the tetragonal phase's static permittivity normal to the film, with its fourfold axis at about 55° to the film's normal": {"r²SCAN+rVV10": -21.6, "r²SCAN": -28.1, "PBEsol": -22.0, "LDA": -13.1, "methods_agree_on_the_sign": "yes"}}, "r²SCAN+rVV10_structure_of_the_polar_phase": {"cell_A": [[10.71, -0.172, -0.213], [-0.184, 10.308, -0.213], [-0.184, -0.172, 10.314]], "fractional_positions": {"Ce": "0.9897 0.9972 0.9952; 0.7590 0.5018 0.7465", "Zr": "0.9855 0.9888 0.5018; 0.0171 0.7523 0.7417; 0.0154 0.7544 0.2450; 0.9866 0.4888 0.0027; 0.9859 0.4893 0.4976; 0.0137 0.2606 0.7469; 0.0100 0.2586 0.2517; 0.7606 0.9965 0.7482; 0.7664 0.9959 0.2534; 0.7364 0.7608 0.0078; 0.7361 0.7595 0.4992; 0.7659 0.4971 0.2500; 0.7346 0.2597 0.0011; 0.7357 0.2520 0.4979; 0.4852 0.9907 0.0020; 0.4843 0.9870 0.5005; 0.5121 0.7568 0.7498; 0.5117 0.7541 0.2456; 0.4857 0.4897 0.0014; 0.4853 0.4874 0.5011; 0.5099 0.2500 0.7452; 0.5119 0.2544 0.2461; 0.2647 0.9951 0.7534; 0.2662 0.9983 0.2528; 0.2392 0.7551 0.0022; 0.2377 0.7571 0.5013; 0.2677 0.4962 0.7511; 0.2674 0.4972 0.2536; 0.2373 0.2620 0.0043; 0.2356 0.2560 0.5037", "O": "0.8512 0.8648 0.8746; 0.8900 0.8610 0.6268; 0.8554 0.8645 0.3782; 0.8850 0.8588 0.1320; 0.9360 0.6025 0.8338; 0.8308 0.6021 0.5680; 0.9351 0.5958 0.3260; 0.8215 0.5974 0.0773; 0.8635 0.3571 0.8788; 0.8900 0.3582 0.6206; 0.8557 0.3625 0.3740; 0.8896 0.3653 0.1283; 0.9247 0.1011 0.8161; 0.8172 0.0922 0.5715; 0.9318 0.0990 0.3323; 0.8192 0.1056 0.0867; 0.6053 0.8968 0.8745; 0.6364 0.8865 0.6233; 0.6062 0.8878 0.3759; 0.6380 0.8947 0.1255; 0.6745 0.6666 0.8358; 0.5819 0.6447 0.5887; 0.6814 0.6560 0.3264; 0.5738 0.6558 0.0804; 0.6023 0.3847 0.8761; 0.6322 0.3806 0.6168; 0.6066 0.3898 0.3719; 0.6390 0.3934 0.1226; 0.6785 0.1557 0.8270; 0.5737 0.1475 0.5808; 0.6777 0.1541 0.3254; 0.5708 0.1576 0.0775; 0.3583 0.8619 0.8759; 0.3890 0.8620 0.6260; 0.3547 0.8640 0.3756; 0.3915 0.8640 0.1264; 0.4328 0.5981 0.8346; 0.3262 0.5998 0.5821; 0.4334 0.6002 0.3361; 0.3264 0.6012 0.0856; 0.3547 0.3637 0.8767; 0.3884 0.3619 0.6270; 0.3553 0.3631 0.3768; 0.3896 0.3644 0.1273; 0.4277 0.0988 0.8350; 0.3230 0.1008 0.5866; 0.4315 0.0994 0.3350; 0.3215 0.1016 0.0850; 0.1153 0.8822 0.8684; 0.1401 0.8915 0.6217; 0.1060 0.8887 0.3751; 0.1456 0.8866 0.1272; 0.1834 0.6519 0.8273; 0.0776 0.6530 0.5769; 0.1820 0.6545 0.3280; 0.0741 0.6567 0.0760; 0.1104 0.3906 0.8766; 0.1389 0.3912 0.6254; 0.1083 0.3897 0.3768; 0.1401 0.3993 0.1252; 0.1738 0.1485 0.8372; 0.0728 0.1548 0.5802; 0.1794 0.1540 0.3315; 0.0763 0.1684 0.0860"}}, "notes_on_the_results": {"doubts": ["In r²SCAN the polar cell lies 27% of the way from the pure phase to the tetragonal phase, so its piezoelectric constants can be far from an undistorted one's.", "In every method the tetragonal cell has distorted with the cell's own period, and only 7 to 13% of the Hf and Zr that could have eight bonds keep them. That can halve its permittivity."]}, "run_times": ["one phase's search with PET-MAD, and its r²SCAN+rVV10 relaxations in our DFT code, 6 runs (96 atoms): 202 to 366 s each on 4 vCPUs (AMD EPYC).", "one phase's r²SCAN+rVV10 relaxations in our DFT code as a clamped film, with starts and steps from PET-MAD, 3 runs (96 atoms): 204 to 269 s each on 4 vCPUs (AMD EPYC).", "r²SCAN+rVV10 relaxations and responses to fields and strains, for 3 phases, in our DFT code (96 atoms): 5,385 s on 16 vCPUs (Intel Xeon).", "the phases relaxed again in r²SCAN, in our DFT code, with steps from PET-MAD (96 atoms): 435 s on 8 vCPUs (Intel Xeon).", "r²SCAN relaxations and responses to fields and strains, for 3 phases, in our DFT code (96 atoms): 1,597 s on 16 vCPUs (AMD EPYC).", "the phases relaxed again in PBEsol, in our DFT code, with steps from PET-MAD (96 atoms): 128 s on 8 vCPUs (AMD EPYC).", "PBEsol relaxations and responses to fields and strains, for 3 phases, in our DFT code (96 atoms): 1,964 s on 16 vCPUs (Intel Xeon).", "the phases relaxed again in LDA, in our DFT code, with steps from PET-MAD (96 atoms): 208 s on 8 vCPUs (AMD EPYC).", "LDA relaxations and responses to fields and strains, for 3 phases, in our DFT code (96 atoms): 878 s on 16 vCPUs (AMD EPYC).", "HSE06 single points in our DFT code, with a search for lower electronic states (96 atoms): 874 s on 16 vCPUs (AMD EPYC)."]}